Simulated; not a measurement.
{"material": "amorphous Al₃₈Zr₂₄Ta₂₁Nb₁₇ oxide", "nominal_atomic_percent": {"Al": 12.67, "Nb": 5.67, "O": 66.67, "Ta": 7.0, "Zr": 8.0}, "how_its_cells_were_made": "The learned potential PET-MAD-S 1.6 cooled 6 melts of about 100 atoms (starting temperature 2800 to 4100 K) at 62 to 90 K/ps, with its pressure corrected to DFT's, to 45% of their starting temperature, and then to 300 K in a few ps. VASP, in r²SCAN+rVV10 without spin, then relaxed each glass's atoms and volume at 0 K. Springs kept the hot anions from pairing. So fast a quench leaves more disorder than a real glass has, and the composition may really crystallise or unmix.", "cell": "Number 6 of 6. One cell's values scatter about the glass's.", "atoms_in_the_cell": {"Al": 12, "Nb": 5, "O": 64, "Ta": 7, "Zr": 8}, "structure": {"method": "A learned potential's quench, last relaxed in r²SCAN+rVV10 by our DFT code.", "cubic_cell_side_angstrom": 10.558, "positions_angstrom": {"Al": [[2.57, 4.83, 6.23], [9.27, 5.79, 0.55], [0.81, 2.91, 6.44], [4.31, 9.88, 4.4], [5.76, 2.9, 0.68], [5.61, 0.73, 2.38], [1.88, 0.66, 9.81], [3.27, 2.53, 3.11], [4.75, 0.03, 10.28], [9.07, 4.91, 6.33], [4.06, 7.0, 5.77], [2.33, 7.27, 3.82]], "Nb": [[9.24, 9.56, 3.65], [0.81, 2.88, 0.77], [9.21, 10.04, 8.74], [7.94, 6.1, 3.64], [4.03, 9.6, 7.33]], "O": [[10.09, 7.34, 0.67], [8.64, 0.8, 4.0], [4.01, 6.68, 3.71], [7.74, 6.19, 5.56], [0.31, 0.09, 9.29], [8.92, 5.22, 2.21], [3.37, 0.22, 5.68], [3.82, 4.15, 9.27], [3.07, 10.41, 0.31], [5.8, 0.34, 4.11], [4.35, 5.31, 6.18], [1.71, 7.34, 9.51], [10.03, 8.41, 8.06], [5.6, 0.06, 6.91], [1.91, 8.45, 1.64], [5.51, 6.07, 9.05], [10.13, 6.34, 6.57], [9.26, 7.46, 3.87], [1.24, 6.33, 2.86], [7.65, 6.74, 0.11], [6.9, 2.09, 1.99], [4.74, 8.59, 5.55], [6.76, 7.15, 2.58], [1.94, 9.29, 6.86], [5.2, 2.79, 7.19], [4.13, 3.25, 4.43], [4.8, 9.41, 9.02], [1.28, 4.13, 5.14], [6.04, 10.29, 0.92], [8.45, 9.99, 6.99], [4.17, 10.03, 2.6], [0.47, 10.11, 3.25], [8.44, 1.35, 8.53], [1.98, 2.48, 9.88], [0.49, 4.94, 0.79], [9.25, 4.38, 4.58], [7.65, 4.53, 7.51], [2.52, 9.01, 4.04], [3.17, 6.08, 0.67], [4.97, 1.77, 9.93], [8.28, 9.26, 2.08], [1.12, 0.98, 1.14], [7.54, 7.45, 7.81], [2.45, 3.14, 7.08], [7.72, 9.15, 4.87], [9.05, 5.12, 9.49], [10.04, 2.87, 2.49], [3.67, 7.58, 7.53], [6.73, 4.49, 3.78], [4.43, 2.0, 1.9], [5.26, 7.82, 0.69], [2.24, 6.7, 5.52], [2.34, 1.07, 3.6], [9.83, 2.76, 10.29], [1.99, 3.5, 2.35], [5.43, 4.52, 1.26], [2.04, 5.55, 7.78], [7.24, 2.46, 5.32], [0.59, 1.29, 5.89], [3.05, 0.67, 8.38], [9.92, 3.53, 7.22], [7.98, 9.31, 9.95], [7.05, 3.4, 9.95], [10.44, 9.12, 5.4]], "Ta": [[7.01, 8.49, 0.86], [1.32, 6.89, 0.8], [7.3, 6.0, 8.85], [2.28, 10.26, 2.16], [3.84, 2.54, 8.4], [8.56, 3.17, 8.9], [1.46, 10.36, 5.23]], "Zr": [[0.38, 4.52, 3.31], [7.12, 0.44, 5.73], [5.63, 3.81, 5.46], [3.51, 6.11, 9.14], [8.8, 7.99, 6.26], [4.87, 6.22, 1.88], [1.19, 7.41, 7.42], [8.15, 2.76, 3.4]]}}, "density": {"method": "The volume that VASP's r²SCAN+rVV10 gave after the learned potential's quench.", "known_error": "It was 4% from the measured density (root mean square) in 45 oxide glasses and dense films.", "g_per_cm3": 5.37}, "thermal_conductivity": {"method": "Calculated by the harmonic theory of Allen and Feldman, in r²SCAN+rVV10 without spin, by our plane-wave PAW DFT code. That relaxed the cell's atoms again at its volume, to 0.003 eV/Å, and found its force constants by perturbation theory, at 500 eV and Γ. They were interpolated to 4×4×4 wavevectors, with the long-ranged forces of the Born charges. A mode's diffusivity sums its couplings to the others by the heat flux, and we gave that sum's delta function a Gaussian's standard deviation of 1.3 meV, which is four spacings of the lower half of the modes. The modes have Bose–Einstein statistics, and the structure is frozen at every temperature. Anharmonicity, the long free paths of sound waves, any electrons' heat and a film's interfaces are left out.", "known_error": "It usually reads low, and it failed its check on films. For about 55 bulk oxide glasses at room temperature, it gave a median 0.8 of the measured value, and 0.65 to 1.1 for eight in ten. About a quarter of those were measured as diffusivities, which we multiplied by our own heat capacities. For 19 oxide and nitride films the median was 0.8 too, but that range was 0.5 to 1.6, and it predicted the changes between one laboratory's films no better than assuming none. In–Zn and In–Ga–Zn oxides read 0.45 to 0.75, and no oxide of Hf or Zr could be checked. Other temperatures are nearly unchecked, and the cold values can be much lower still, as Si₃N₄'s was at 100 K.", "at_300_k_w_per_m_k": 0.897, "along_x_y_and_z_at_300_k_w_per_m_k": [0.853, 0.96, 0.878], "by_temperature_w_per_m_k": {"100 K": 0.406, "150 K": 0.588, "200 K": 0.724, "250 K": 0.824, "300 K": 0.897, "400 K": 0.992, "500 K": 1.05, "600 K": 1.08}}, "dielectric_response": {"method": "Perturbation theory in r²SCAN+rVV10 by our DFT code, on a shifted 2×2×2 mesh, with the ions' part from the harmonic modes at Γ. One soft mode can dominate that part in a cell.", "known_error": "These weren't themselves checked against measurements. In 356 oxide cells both constants were a median 2% above those of a method in VASP, whose static constant erred by about 25% against measured oxides. That one was 1.6 to 1.8 times too high for five of nine films with much La or Zr, and only 0.4 to 0.6 of the four highest measured constants, those of Nb₂O₅, SrTa₂O₆, LaLuO₃ and a bismuth borate.", "electronic_dielectric_constant": 4.12, "static_dielectric_constant": 17.4, "mean_born_charges_e": {"Al": 3.1, "Nb": 6.06, "O": -2.35, "Ta": 6.05, "Zr": 5.09}}, "run_times": ["r²SCAN+rVV10 relaxation, perturbation theory with a field and Allen–Feldman sums in our DFT code (96 atoms): 428 s on 16 vCPUs (AMD EPYC)."]}